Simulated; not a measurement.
{"formula": "C22H12N4", "space_group": "P-1", "property": "Bader charges", "method": {"name": "r²SCAN+rVV10, with Bader's analysis of the density", "program": "our DFT code", "known_error": "In our tests on over 100 crystals, our DFT code's and VASP's mean charges of an element differed by 0.01 e in the median, and by about 0.3 e at most, in perchlorates, where our DFT code's match a calculation with all the electrons."}, "notes": ["Sites are numbered by element in the order of the structure's list, and are given only where an element's atoms differ by 0.05 e or more.", "A Bader charge is not an oxidation state: in a salt it's usually smaller, and in an alloy it also counts how the atoms share the space.", "Our own script averages the atoms' charges, and gives any maximum of the density on a bond between two like atoms of a non-metal or metalloid to those atoms."], "caution": "The crystal's structure or ground state is in some doubt; see the notes after the results.", "values": {"mean_charges_e": {"C": 0.18, "H": 0.08, "N": -1.23}, "charges_of_unlike_sites_e": {"C1": -0.02, "C2": -0.05, "C3": -0.04, "C4": -0.05, "C5": -0.04, "C6": 0.96, "C7": 0.2, "C8": 0.96, "C9": 0.01, "C10": 0.06, "C11": 0.0, "H1": 0.06, "H2": 0.07, "H3": 0.06, "H4": 0.05, "H5": 0.13, "H6": 0.1}, "mean_basin_volumes_Å3": {"C": 10.3, "H": 6.3, "N": 22.0}}, "structure": {"cell": {"a": 7.247, "b": 7.76, "c": 8.064, "alpha": 84.72, "beta": 79.99, "gamma": 61.5}, "sites": [["C", "2i", 0.0041, 0.446, 0.4311], ["C", "2i", 0.0379, 0.715, 0.5348], ["C", "2i", 0.0518, 0.5041, 0.2647], ["C", "2i", 0.085, 0.7674, 0.372], ["C", "2i", 0.0907, 0.6618, 0.2362], ["C", "2i", 0.3049, 0.9452, 0.9512], ["C", "2i", 0.386, 0.8386, 0.7994], ["C", "2i", 0.3908, 0.6535, 0.8077], ["C", "2i", 0.4392, 0.1051, 0.6504], ["C", "2i", 0.4461, 0.9171, 0.6507], ["C", "2i", 0.4893, 0.1855, 0.505], ["H", "2i", 0.0312, 0.7954, 0.6406], ["H", "2i", 0.0577, 0.4215, 0.1607], ["H", "2i", 0.1208, 0.8886, 0.3461], ["H", "2i", 0.1281, 0.7045, 0.1084], ["H", "2i", 0.3935, 0.1835, 0.7671], ["H", "2i", 0.4832, 0.3277, 0.5062], ["N", "2i", 0.2327, 0.0353, 0.0741], ["N", "2i", 0.3911, 0.5035, 0.8181]], "relaxed_in": "r²SCAN+rVV10", "starting_structure": "a measured one from the Crystallography Open Database"}, "ground_state": {"method": "r²SCAN+rVV10", "program": "our DFT code", "energy_above_hull_meV_per_atom": 319, "magnetic_order": "none"}, "notes_on_the_results": {"notes": ["The remaining notes are on the crystal's structure and ground state.", "In our tests on crystals of molecules, so narrow a gap in r²SCAN+rVV10 was typically 25 to 40% narrower than HSE06's, which may itself be too narrow."]}, "run_times": {"this_property": ["Our DFT code, r²SCAN+rVV10 single point with Bader charges (38 atoms, 120 k-points): 22 s on 16 vCPUs (AMD EPYC)."]}}